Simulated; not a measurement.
{"material": "amorphous Ti₀.₉Zn₀.₁O₁.₉ on GaN", "family": "amorphous insulators on GaN and silicon carbide", "design": {"channel": "GaN", "host": "Ti", "guest": "Zn", "share": 0.1, "nitrogen": 0}, "what": "one periodic stack of amorphous Ti₀.₉Zn₀.₁O₁.₉ and GaN(0001), with two interfaces", "formula": "Ga120Ti35Zn4H18N120O83", "method": "Quenched from the melt with the learned potential PET-MAD, and partly relaxed in r²SCAN with the channel's inner planes held. The barriers use this stack's line-up, HSE06 edges for the channel, and dielectric-dependent PBE0 edges for the vibrating glass. The channel is two mirrored halves, whose backs are capped with hydrogen and face each other across a gap.", "check_against_measurements": {"summary": "Barriers for holes were compared with 18 photoemission values from three groups, mostly of simple oxides on GaN. A change of insulator within one group's values was 0.63 eV off, against 1.03 eV for predicting no change, but among the metal oxides alone it was hardly better than predicting no change. Barriers for electrons failed the same check (1.6 eV off, no better than no change), and oxynitrides, the interface's own dipole and the other properties are unchecked.", "properties": {"barrier for holes": {"bar": "missed, with an error in a change of 0.63 eV, where 0.5 was allowed and predicting no change gives 1.03", "least_change_taken_as_resolved": "0.65 eV"}}, "failed": {"barrier for electrons": "an error in a change of 1.63 eV, against a bar of 0.50 and 1.60 for predicting no change"}}, "known_limit": "Against 12 measured cases on GaN and SiC, ten of this method's conduction edges were within about 0.8 eV, as often high as low. MgO's was about 3 eV too low, and that of an oxide of Al and Ti 1.5 eV too high. So a change in the barrier for electrons between insulators was no better than predicting none.", "caveats": ["By our own rule, a cell is partly crystallised if its cations' strongest Bragg peak is over half a perfect crystal's. Glassy ones have 0.15 to 0.4 of it, and some lie between.", "The hybrid's gaps of these glasses can miss those of real films by about 2 eV either way. Silica's is 9.9 eV against a measured 8.9 (Afanas'ev and Stesmans, 2000), and MgO's barriers on GaN are 2.3 eV for holes and 0.1 for electrons, against a measured 1.2 and 2.8 (Supardan and colleagues, 2019)."], "against_photoemission": "This very pair wasn't compared. In the check's TiO₂ on GaN, the insulator's conduction edge over the channel's valence edge is 0.53 eV above one group's measured value, and the barrier for holes is 0.34 eV above one group's measured value. This design may miss by another amount.", "quench_ps": 14.1, "partly_crystallised": false, "strongest_bragg_peak_of_the_cations": 0.249, "barriers_ev": {"electrons": 0.722, "holes": 0.738}, "r2scan_gap_at_one_k_point_ev": 1.91, "largest_force_left_ev_angstrom": 0.111, "structure_from_learned_potential": {"lattice_angstrom": [[9.567, 5.524, 0.0], [-9.567, 5.524, 0.0], [0.0, 0.0, 45.861]], "sites_fractional": [["Ga", 0.9968, 0.5044, 0.6119], ["Ga", 0.1655, 0.8352, 0.6109], ["Ga", 0.0019, 0.0016, 0.6116], ["Ga", 0.1634, 0.3369, 0.6124], ["Ga", 0.3317, 0.667, 0.6103], ["Ga", 0.3324, 0.1701, 0.6106], ["Ga", 0.497, 0.5007, 0.6069], ["Ga", 0.6673, 0.8321, 0.6111], ["Ga", 0.5035, 0.0034, 0.6122], ["Ga", 0.6588, 0.332, 0.6128], ["Ga", 0.8343, 0.6715, 0.6099], ["Ga", 0.8345, 0.1646, 0.6134], ["N", 0.165, 0.6692, 0.5971], ["N", 0.3361, 0.0016, 0.5984], ["N", 0.1655, 0.1717, 0.5977], ["N", 0.328, 0.4995, 0.5964], ["N", 0.5006, 0.835, 0.5984], ["N", 0.4979, 0.3322, 0.5961], ["N", 0.667, 0.6688, 0.5964], ["N", 0.834, 0.9993, 0.5978], ["N", 0.6698, 0.1704, 0.5989], ["N", 0.8272, 0.499, 0.5988], ["N", 0.0012, 0.8369, 0.5964], ["N", 0.9948, 0.335, 0.5985], ["Ga", 0.1661, 0.6669, 0.5549], ["Ga", 0.334, 1.0, 0.5554], ["Ga", 0.1664, 0.1677, 0.5552], ["Ga", 0.3314, 0.4993, 0.5544], ["Ga", 0.5002, 0.8337, 0.5553], ["Ga", 0.5001, 0.3324, 0.5543], ["Ga", 0.6675, 0.6678, 0.5543], ["Ga", 0.8339, 0.0003, 0.5553], ["Ga", 0.6678, 0.1675, 0.5558], ["Ga", 0.8323, 0.4993, 0.5556], ["Ga", 0.0005, 0.8343, 0.5546], ["Ga", 0.999, 0.3332, 0.5557], ["N", 0.0, 0.5, 0.5412], ["N", 0.1667, 0.8333, 0.5412], ["N", 0.0, 0.0, 0.5412], ["N", 0.1667, 0.3333, 0.5412], ["N", 0.3333, 0.6667, 0.5412], ["N", 0.3333, 0.1667, 0.5412], ["N", 0.5, 0.5, 0.5412], ["N", 0.6667, 0.8333, 0.5412], ["N", 0.5, 0.0, 0.5412], ["N", 0.6667, 0.3333, 0.5412], ["N", 0.8333, 0.6667, 0.5412], ["N", 0.8333, 0.1667, 0.5412], ["Ga", 0.0, 0.5, 0.4985], ["Ga", 0.1667, 0.8333, 0.4985], ["Ga", 0.0, 0.0, 0.4985], ["Ga", 0.1667, 0.3333, 0.4985], ["Ga", 0.3333, 0.6667, 0.4985], ["Ga", 0.3333, 0.1667, 0.4985], ["Ga", 0.5, 0.5, 0.4985], ["Ga", 0.6667, 0.8333, 0.4985], ["Ga", 0.5, 0.0, 0.4985], ["Ga", 0.6667, 0.3333, 0.4985], ["Ga", 0.8333, 0.6667, 0.4985], ["Ga", 0.8333, 0.1667, 0.4985], ["N", 0.1667, 0.6667, 0.4846], ["N", 0.3333, 1.0, 0.4846], ["N", 0.1667, 0.1667, 0.4846], ["N", 0.3333, 0.5, 0.4846], ["N", 0.5, 0.8333, 0.4846], ["N", 0.5, 0.3333, 0.4846], ["N", 0.6667, 0.6667, 0.4846], ["N", 0.8333, 1.0, 0.4846], ["N", 0.6667, 0.1667, 0.4846], ["N", 0.8333, 0.5, 0.4846], ["N", 0.0, 0.8333, 0.4846], ["N", 1.0, 0.3333, 0.4846], ["Ga", 0.1667, 0.6667, 0.4419], ["Ga", 0.3333, 1.0, 0.4419], ["Ga", 0.1667, 0.1667, 0.4419], ["Ga", 0.3333, 0.5, 0.4419], ["Ga", 0.5, 0.8333, 0.4419], ["Ga", 0.5, 0.3333, 0.4419], ["Ga", 0.6667, 0.6667, 0.4419], ["Ga", 0.8333, 1.0, 0.4419], ["Ga", 0.6667, 0.1667, 0.4419], ["Ga", 0.8333, 0.5, 0.4419], ["Ga", 0.0, 0.8333, 0.4419], ["Ga", 1.0, 0.3333, 0.4419], ["N", 0.0, 0.5, 0.4279], ["N", 0.1667, 0.8333, 0.4279], ["N", 0.0, 0.0, 0.4279], ["N", 0.1667, 0.3333, 0.4279], ["N", 0.3333, 0.6667, 0.4279], ["N", 0.3333, 0.1667, 0.4279], ["N", 0.5, 0.5, 0.4279], ["N", 0.6667, 0.8333, 0.4279], ["N", 0.5, 0.0, 0.4279], ["N", 0.6667, 0.3333, 0.4279], ["N", 0.8333, 0.6667, 0.4279], ["N", 0.8333, 0.1667, 0.4279], ["Ga", 0.0, 0.5, 0.3853], ["Ga", 0.1667, 0.8333, 0.3853], ["Ga", 0.0, 0.0, 0.3853], ["Ga", 0.1667, 0.3333, 0.3853], ["Ga", 0.3333, 0.6667, 0.3853], ["Ga", 0.3333, 0.1667, 0.3853], ["Ga", 0.5, 0.5, 0.3853], ["Ga", 0.6667, 0.8333, 0.3853], ["Ga", 0.5, 0.0, 0.3853], ["Ga", 0.6667, 0.3333, 0.3853], ["Ga", 0.8333, 0.6667, 0.3853], ["Ga", 0.8333, 0.1667, 0.3853], ["N", 0.1667, 0.6667, 0.3713], ["N", 0.3333, 1.0, 0.3713], ["N", 0.1667, 0.1667, 0.3713], ["N", 0.3333, 0.5, 0.3713], ["N", 0.5, 0.8333, 0.3713], ["N", 0.5, 0.3333, 0.3713], ["N", 0.6667, 0.6667, 0.3713], ["N", 0.8333, 1.0, 0.3713], ["N", 0.6667, 0.1667, 0.3713], ["N", 0.8333, 0.5, 0.3713], ["N", 0.0, 0.8333, 0.3713], ["N", 1.0, 0.3333, 0.3713], ["H", 0.3333, 1.0, 0.3491], ["H", 0.1667, 0.1667, 0.3491], ["H", 0.3333, 0.5, 0.3491], ["H", 0.5, 0.8333, 0.3491], ["H", 0.6667, 0.6667, 0.3491], ["H", 0.6667, 0.1667, 0.3491], ["H", 0.8333, 0.5, 0.3491], ["H", 0.0, 0.8333, 0.3491], ["H", 1.0, 0.3333, 0.3491], ["Ga", 0.9993, 0.5026, 0.9998], ["Ga", 0.1677, 0.8332, 0.9993], ["Ga", 0.9987, 0.9979, 0.0001], ["Ga", 0.1645, 0.3385, 0.9979], ["Ga", 0.3342, 0.6663, 0.0023], ["Ga", 0.3395, 0.1684, 0.9988], ["Ga", 0.4979, 0.4973, 0.0002], ["Ga", 0.6667, 0.8351, 0.0003], ["Ga", 0.4989, 0.9995, 0.0006], ["Ga", 0.6687, 0.3314, 0.0008], ["Ga", 0.8276, 0.6623, 0.001], ["Ga", 0.8315, 0.1638, 0.0007], ["N", 0.1658, 0.6666, 0.0139], ["N", 0.3317, 0.9993, 0.0139], ["N", 0.1689, 0.1699, 0.0112], ["N", 0.3307, 0.4977, 0.0144], ["N", 0.5005, 0.8349, 0.0152], ["N", 0.5035, 0.333, 0.0145], ["N", 0.6623, 0.6666, 0.014], ["N", 0.8342, 0.9996, 0.0149], ["N", 0.6654, 0.1637, 0.0146], ["N", 0.8339, 0.4988, 0.0149], ["N", 0.9985, 0.8302, 0.0131], ["N", 0.9965, 0.3336, 0.0137], ["Ga", 0.1662, 0.6667, 0.0566], ["Ga", 0.3333, 0.0, 0.0564], ["Ga", 0.1675, 0.1678, 0.0554], ["Ga", 0.3327, 0.4992, 0.0566], ["Ga", 0.5006, 0.8341, 0.057], ["Ga", 0.5006, 0.3331, 0.0566], ["Ga", 0.6657, 0.6667, 0.0565], ["Ga", 0.8333, 0.9999, 0.0568], ["Ga", 0.6666, 0.1662, 0.0568], ["Ga", 0.8336, 0.4995, 0.0569], ["Ga", 0.0, 0.8328, 0.0562], ["Ga", 0.9997, 0.3335, 0.0562], ["N", 0.0, 0.5, 0.0706], ["N", 0.1667, 0.8333, 0.0706], ["N", 0.0, 0.0, 0.0706], ["N", 0.1667, 0.3333, 0.0706], ["N", 0.3333, 0.6667, 0.0706], ["N", 0.3333, 0.1667, 0.0706], ["N", 0.5, 0.5, 0.0706], ["N", 0.6667, 0.8333, 0.0706], ["N", 0.5, 0.0, 0.0706], ["N", 0.6667, 0.3333, 0.0706], ["N", 0.8333, 0.6667, 0.0706], ["N", 0.8333, 0.1667, 0.0706], ["Ga", 0.0, 0.5, 0.1133], ["Ga", 0.1667, 0.8333, 0.1133], ["Ga", 0.0, 0.0, 0.1133], ["Ga", 0.1667, 0.3333, 0.1133], ["Ga", 0.3333, 0.6667, 0.1133], ["Ga", 0.3333, 0.1667, 0.1133], ["Ga", 0.5, 0.5, 0.1133], ["Ga", 0.6667, 0.8333, 0.1133], ["Ga", 0.5, 0.0, 0.1133], ["Ga", 0.6667, 0.3333, 0.1133], ["Ga", 0.8333, 0.6667, 0.1133], ["Ga", 0.8333, 0.1667, 0.1133], ["N", 0.1667, 0.6667, 0.1272], ["N", 0.3333, 1.0, 0.1272], ["N", 0.1667, 0.1667, 0.1272], ["N", 0.3333, 0.5, 0.1272], ["N", 0.5, 0.8333, 0.1272], ["N", 0.5, 0.3333, 0.1272], ["N", 0.6667, 0.6667, 0.1272], ["N", 0.8333, 1.0, 0.1272], ["N", 0.6667, 0.1667, 0.1272], ["N", 0.8333, 0.5, 0.1272], ["N", 0.0, 0.8333, 0.1272], ["N", 1.0, 0.3333, 0.1272], ["Ga", 0.1667, 0.6667, 0.1699], ["Ga", 0.3333, 1.0, 0.1699], ["Ga", 0.1667, 0.1667, 0.1699], ["Ga", 0.3333, 0.5, 0.1699], ["Ga", 0.5, 0.8333, 0.1699], ["Ga", 0.5, 0.3333, 0.1699], ["Ga", 0.6667, 0.6667, 0.1699], ["Ga", 0.8333, 1.0, 0.1699], ["Ga", 0.6667, 0.1667, 0.1699], ["Ga", 0.8333, 0.5, 0.1699], ["Ga", 0.0, 0.8333, 0.1699], ["Ga", 1.0, 0.3333, 0.1699], ["N", 0.0, 0.5, 0.1839], ["N", 0.1667, 0.8333, 0.1839], ["N", 0.0, 0.0, 0.1839], ["N", 0.1667, 0.3333, 0.1839], ["N", 0.3333, 0.6667, 0.1839], ["N", 0.3333, 0.1667, 0.1839], ["N", 0.5, 0.5, 0.1839], ["N", 0.6667, 0.8333, 0.1839], ["N", 0.5, 0.0, 0.1839], ["N", 0.6667, 0.3333, 0.1839], ["N", 0.8333, 0.6667, 0.1839], ["N", 0.8333, 0.1667, 0.1839], ["Ga", 0.0, 0.5, 0.2265], ["Ga", 0.1667, 0.8333, 0.2265], ["Ga", 0.0, 0.0, 0.2265], ["Ga", 0.1667, 0.3333, 0.2265], ["Ga", 0.3333, 0.6667, 0.2265], ["Ga", 0.3333, 0.1667, 0.2265], ["Ga", 0.5, 0.5, 0.2265], ["Ga", 0.6667, 0.8333, 0.2265], ["Ga", 0.5, 0.0, 0.2265], ["Ga", 0.6667, 0.3333, 0.2265], ["Ga", 0.8333, 0.6667, 0.2265], ["Ga", 0.8333, 0.1667, 0.2265], ["N", 0.1667, 0.6667, 0.2405], ["N", 0.3333, 1.0, 0.2405], ["N", 0.1667, 0.1667, 0.2405], ["N", 0.3333, 0.5, 0.2405], ["N", 0.5, 0.8333, 0.2405], ["N", 0.5, 0.3333, 0.2405], ["N", 0.6667, 0.6667, 0.2405], ["N", 0.8333, 1.0, 0.2405], ["N", 0.6667, 0.1667, 0.2405], ["N", 0.8333, 0.5, 0.2405], ["N", 0.0, 0.8333, 0.2405], ["N", 1.0, 0.3333, 0.2405], ["H", 0.3333, 1.0, 0.2627], ["H", 0.1667, 0.1667, 0.2627], ["H", 0.3333, 0.5, 0.2627], ["H", 0.5, 0.8333, 0.2627], ["H", 0.6667, 0.6667, 0.2627], ["H", 0.6667, 0.1667, 0.2627], ["H", 0.8333, 0.5, 0.2627], ["H", 0.0, 0.8333, 0.2627], ["H", 1.0, 0.3333, 0.2627], ["O", 0.8542, 0.7041, 0.6497], ["Ti", 0.8455, 0.5181, 0.7977], ["O", 0.8516, 0.3347, 0.9177], ["O", 0.6929, 0.0156, 0.9127], ["O", 0.8042, 0.3552, 0.8129], ["O", 0.4976, 0.8535, 0.8628], ["O", 0.6234, 0.3572, 0.7069], ["O", 0.2335, 0.0582, 0.7539], ["O", 0.6521, 0.9006, 0.7532], ["O", 0.3878, 0.6407, 0.7427], ["O", 0.6211, 0.599, 0.6956], ["O", 0.9245, 0.6495, 0.9156], ["O", 0.2332, 0.3257, 0.7517], ["Ti", 0.0425, 0.4212, 0.9339], ["O", 0.9651, 0.021, 0.7586], ["Ti", 0.3225, 0.71, 0.8807], ["O", 0.3765, 0.7324, 0.8077], ["O", 0.9747, 0.1934, 0.7178], ["Ti", 0.025, 0.7, 0.6783], ["O", 0.5508, 0.0223, 0.6525], ["O", 0.1334, 0.8594, 0.9021], ["Ti", 0.1205, 0.7253, 0.9273], ["O", 0.3368, 0.5645, 0.8663], ["O", 0.5035, 0.9969, 0.9595], ["Ti", 0.1132, 0.15, 0.738], ["Ti", 0.4781, 0.8369, 0.7379], ["Ti", 0.6667, 0.9839, 0.6729], ["O", 0.8147, 0.8629, 0.9076], ["O", 0.4949, 0.497, 0.646], ["O", 0.2968, 0.3527, 0.9135], ["O", 0.9809, 0.4432, 0.7267], ["Ti", 0.9519, 0.8204, 0.8922], ["Ti", 0.2922, 0.1007, 0.7948], ["O", 0.9464, 0.9099, 0.815], ["Ti", 0.1758, 0.5867, 0.7332], ["O", 0.1325, 0.8778, 0.7035], ["O", 0.2736, 0.7901, 0.7378], ["Ti", 0.5964, 0.1206, 0.7806], ["O", 0.2076, 0.7126, 0.8537], ["Ti", 0.7221, 0.5501, 0.7318], ["O", 0.5053, 0.7324, 0.9093], ["Ti", 0.8028, 0.8892, 0.7428], ["O", 0.9289, 0.1404, 0.8341], ["Ti", 0.1685, 0.1846, 0.898], ["O", 0.232, 0.9544, 0.8165], ["O", 0.1301, 0.3486, 0.6523], ["Zn", 0.0982, 0.8019, 0.8397], ["Ti", 0.7774, 0.494, 0.9363], ["O", 0.1267, 0.3717, 0.9599], ["Ti", 0.3709, 0.4639, 0.731], ["O", 0.1807, 0.8435, 0.9588], ["Ti", 0.6482, 0.8648, 0.889], ["O", 0.0049, 0.1581, 0.9155], ["O", 0.4881, 0.1927, 0.7924], ["Ti", 0.5235, 0.4217, 0.6765], ["O", 0.0259, 0.6486, 0.8089], ["O", 0.0312, 0.017, 0.6517], ["O", 0.7079, 0.8334, 0.8527], ["O", 0.6978, 0.3172, 0.961], ["Ti", 0.3664, 0.0279, 0.9292], ["O", 0.6089, 0.3128, 0.6529], ["O", 0.8341, 0.1204, 0.6531], ["O", 0.532, 0.8711, 0.701], ["Ti", 0.7619, 0.749, 0.6774], ["Ti", 0.4302, 0.3325, 0.9331], ["O", 0.1913, 0.1786, 0.8076], ["Ti", 0.8607, 0.0142, 0.9368], ["O", 0.9056, 0.7339, 0.8577], ["O", 0.3785, 0.1654, 0.9595], ["O", 0.1442, 0.5586, 0.7723], ["O", 0.0483, 0.0022, 0.8731], ["O", 0.1484, 0.8492, 0.651], ["Ti", 0.1844, 0.6201, 0.8093], ["O", 0.6411, 0.7563, 0.8023], ["O", 0.6125, 0.431, 0.9179], ["Ti", 0.1853, 0.0247, 0.6715], ["O", 0.8124, 0.9002, 0.7017], ["Ti", 0.7893, 0.7667, 0.8268], ["O", 0.8202, 0.1443, 0.9599], ["O", 0.3767, 0.3656, 0.6991], ["O", 0.7131, 0.161, 0.6986], ["O", 0.7665, 0.2101, 0.7612], ["Zn", 0.5585, 0.5581, 0.7894], ["Ti", 0.7003, 0.1828, 0.9343], ["Zn", 0.0139, 0.1703, 0.6745], ["O", 0.3233, 0.1622, 0.6505], ["O", 0.0128, 0.5404, 0.6518], ["O", 0.6597, 0.8559, 0.9603], ["O", 0.154, 0.5778, 0.9109], ["Ti", 0.2786, 0.4244, 0.84], ["O", 0.8708, 0.6545, 0.7015], ["Ti", 0.0497, 0.0845, 0.8356], ["O", 0.1384, 0.6493, 0.6957], ["Zn", 0.9263, 0.2963, 0.823], ["O", 0.7792, 0.7205, 0.7495], ["O", 0.1295, 0.4448, 0.8243], ["O", 0.2267, 0.4862, 0.7063], ["Ti", 0.5513, 0.8373, 0.8233], ["O", 0.4774, 0.0093, 0.7513], ["O", 0.3946, 0.0753, 0.6983], ["O", 0.343, 0.8428, 0.9156], ["Ti", 0.2849, 0.96, 0.7285], ["O", 0.6752, 0.8293, 0.6524], ["O", 0.356, 0.6878, 0.9627], ["Ti", 0.8617, 0.2627, 0.7274], ["O", 0.7953, 0.4899, 0.7585], ["O", 0.3126, 0.6439, 0.6499], ["Ti", 0.1698, 0.5217, 0.67], ["O", 0.9642, 0.9793, 0.9607], ["O", 0.9997, 0.5312, 0.9582], ["Ti", 0.4899, 0.8239, 0.9433], ["O", 0.4491, 0.4417, 0.9627], ["O", 0.7713, 0.6008, 0.9637], ["O", 0.2956, 0.1268, 0.9093], ["O", 0.5357, 0.1381, 0.914], ["O", 0.5359, 0.492, 0.7495], ["O", 0.1452, 0.1184, 0.701], ["O", 0.4128, 0.4637, 0.8162], ["Ti", 0.5773, 0.1996, 0.6863], ["O", 0.1926, 0.2556, 0.8604], ["O", 0.6059, 0.007, 0.8083], ["O", 0.7343, 0.5846, 0.811]]}, "structure_after_r2scan": {"lattice_angstrom": [[9.567, 5.524, 0.0], [-9.567, 5.524, 0.0], [0.0, 0.0, 45.861]], "sites_fractional": [["Ga", 0.0018, 0.5031, 0.6125], ["Ga", 0.1689, 0.8341, 0.6107], ["Ga", 0.0039, 0.0025, 0.611], ["Ga", 0.1684, 0.3369, 0.6119], ["Ga", 0.3357, 0.6679, 0.6106], ["Ga", 0.3343, 0.1677, 0.6107], ["Ga", 0.5064, 0.5062, 0.6103], ["Ga", 0.6702, 0.8354, 0.6094], ["Ga", 0.506, 0.0043, 0.6124], ["Ga", 0.662, 0.332, 0.6138], ["Ga", 0.8385, 0.6716, 0.6115], ["Ga", 0.8382, 0.1668, 0.6125], ["N", 0.1684, 0.6678, 0.5972], ["N", 0.339, 0.001, 0.5979], ["N", 0.1687, 0.1711, 0.5974], ["N", 0.3368, 0.5009, 0.5975], ["N", 0.5026, 0.8366, 0.598], ["N", 0.5007, 0.3352, 0.5977], ["N", 0.6734, 0.6716, 0.5965], ["N", 0.8376, 0.0018, 0.597], ["N", 0.6721, 0.1714, 0.5988], ["N", 0.8314, 0.4995, 0.5996], ["N", 0.0031, 0.8363, 0.5969], ["N", 0.0002, 0.3359, 0.5982], ["Ga", 0.1666, 0.6667, 0.555], ["Ga", 0.3343, 0.9999, 0.5553], ["Ga", 0.1669, 0.1676, 0.5551], ["Ga", 0.3335, 0.4995, 0.5551], ["Ga", 0.5, 0.834, 0.5551], ["Ga", 0.5004, 0.3335, 0.5552], ["Ga", 0.668, 0.6674, 0.5545], ["Ga", 0.8345, 0.0007, 0.5548], ["Ga", 0.6678, 0.1678, 0.5558], ["Ga", 0.8328, 0.4995, 0.556], ["Ga", 0.0001, 0.8338, 0.5548], ["Ga", 0.9998, 0.3336, 0.5556], ["N", 0.0, 0.5, 0.5412], ["N", 0.1667, 0.8333, 0.5412], ["N", 0.0, 0.0, 0.5412], ["N", 0.1667, 0.3333, 0.5412], ["N", 0.3333, 0.6667, 0.5412], ["N", 0.3333, 0.1667, 0.5412], ["N", 0.5, 0.5, 0.5412], ["N", 0.6667, 0.8333, 0.5412], ["N", 0.5, 0.0, 0.5412], ["N", 0.6667, 0.3333, 0.5412], ["N", 0.8333, 0.6667, 0.5412], ["N", 0.8333, 0.1667, 0.5412], ["Ga", 0.0, 0.5, 0.4985], ["Ga", 0.1667, 0.8333, 0.4985], ["Ga", 0.0, 0.0, 0.4985], ["Ga", 0.1667, 0.3333, 0.4985], ["Ga", 0.3333, 0.6667, 0.4985], ["Ga", 0.3333, 0.1667, 0.4985], ["Ga", 0.5, 0.5, 0.4985], ["Ga", 0.6667, 0.8333, 0.4985], ["Ga", 0.5, 0.0, 0.4985], ["Ga", 0.6667, 0.3333, 0.4985], ["Ga", 0.8333, 0.6667, 0.4985], ["Ga", 0.8333, 0.1667, 0.4985], ["N", 0.1667, 0.6667, 0.4846], ["N", 0.3333, 1.0, 0.4846], ["N", 0.1667, 0.1667, 0.4846], ["N", 0.3333, 0.5, 0.4846], ["N", 0.5, 0.8333, 0.4846], ["N", 0.5, 0.3333, 0.4846], ["N", 0.6667, 0.6667, 0.4846], ["N", 0.8333, 1.0, 0.4846], ["N", 0.6667, 0.1667, 0.4846], ["N", 0.8333, 0.5, 0.4846], ["N", 0.0, 0.8333, 0.4846], ["N", 1.0, 0.3333, 0.4846], ["Ga", 0.1667, 0.6667, 0.4419], ["Ga", 0.3333, 1.0, 0.4419], ["Ga", 0.1667, 0.1667, 0.4419], ["Ga", 0.3333, 0.5, 0.4419], ["Ga", 0.5, 0.8333, 0.4419], ["Ga", 0.5, 0.3333, 0.4419], ["Ga", 0.6667, 0.6667, 0.4419], ["Ga", 0.8333, 1.0, 0.4419], ["Ga", 0.6667, 0.1667, 0.4419], ["Ga", 0.8333, 0.5, 0.4419], ["Ga", 0.0, 0.8333, 0.4419], ["Ga", 1.0, 0.3333, 0.4419], ["N", 0.0, 0.5, 0.4279], ["N", 0.1667, 0.8333, 0.4279], ["N", 0.0, 0.0, 0.4279], ["N", 0.1667, 0.3333, 0.4279], ["N", 0.3333, 0.6667, 0.4279], ["N", 0.3333, 0.1667, 0.4279], ["N", 0.5, 0.5, 0.4279], ["N", 0.6667, 0.8333, 0.4279], ["N", 0.5, 0.0, 0.4279], ["N", 0.6667, 0.3333, 0.4279], ["N", 0.8333, 0.6667, 0.4279], ["N", 0.8333, 0.1667, 0.4279], ["Ga", 0.0, 0.5, 0.3853], ["Ga", 0.1667, 0.8333, 0.3853], ["Ga", 0.0, 0.0, 0.3853], ["Ga", 0.1667, 0.3333, 0.3853], ["Ga", 0.3333, 0.6667, 0.3853], ["Ga", 0.3333, 0.1667, 0.3853], ["Ga", 0.5, 0.5, 0.3853], ["Ga", 0.6667, 0.8333, 0.3853], ["Ga", 0.5, 0.0, 0.3853], ["Ga", 0.6667, 0.3333, 0.3853], ["Ga", 0.8333, 0.6667, 0.3853], ["Ga", 0.8333, 0.1667, 0.3853], ["N", 0.1667, 0.6667, 0.3713], ["N", 0.3333, 1.0, 0.3713], ["N", 0.1667, 0.1667, 0.3713], ["N", 0.3333, 0.5, 0.3713], ["N", 0.5, 0.8333, 0.3713], ["N", 0.5, 0.3333, 0.3713], ["N", 0.6667, 0.6667, 0.3713], ["N", 0.8333, 1.0, 0.3713], ["N", 0.6667, 0.1667, 0.3713], ["N", 0.8333, 0.5, 0.3713], ["N", 0.0, 0.8333, 0.3713], ["N", 1.0, 0.3333, 0.3713], ["H", 0.3333, 1.0, 0.3491], ["H", 0.1667, 0.1667, 0.3491], ["H", 0.3333, 0.5, 0.3491], ["H", 0.5, 0.8333, 0.3491], ["H", 0.6667, 0.6667, 0.3491], ["H", 0.6667, 0.1667, 0.3491], ["H", 0.8333, 0.5, 0.3491], ["H", 0.0, 0.8333, 0.3491], ["H", 1.0, 0.3333, 0.3491], ["Ga", 0.9984, 0.5007, 0.0004], ["Ga", 0.1672, 0.832, 0.0003], ["Ga", 0.9971, 0.9967, 0.0002], ["Ga", 0.1627, 0.3361, 0.9978], ["Ga", 0.3328, 0.665, 0.0028], ["Ga", 0.3365, 0.1659, 0.9985], ["Ga", 0.4947, 0.4934, 0.9996], ["Ga", 0.6648, 0.8334, 0.0005], ["Ga", 0.4981, 0.9982, 0.0008], ["Ga", 0.6667, 0.3294, 0.0011], ["Ga", 0.8243, 0.6582, 0.0006], ["Ga", 0.8299, 0.1622, 0.0005], ["N", 0.1646, 0.6651, 0.0145], ["N", 0.3315, 0.999, 0.0142], ["N", 0.1673, 0.1681, 0.0114], ["N", 0.3291, 0.4958, 0.0143], ["N", 0.4993, 0.8336, 0.0154], ["N", 0.5008, 0.3301, 0.0142], ["N", 0.6597, 0.6637, 0.0137], ["N", 0.8327, 0.9983, 0.0148], ["N", 0.6648, 0.1625, 0.0147], ["N", 0.8323, 0.4966, 0.015], ["N", 0.9959, 0.8278, 0.0129], ["N", 0.9952, 0.3318, 0.0138], ["Ga", 0.1661, 0.6665, 0.0568], ["Ga", 0.3335, 0.0003, 0.0565], ["Ga", 0.1674, 0.1677, 0.0553], ["Ga", 0.3326, 0.4988, 0.0565], ["Ga", 0.5005, 0.8341, 0.0571], ["Ga", 0.5001, 0.3328, 0.0564], ["Ga", 0.6652, 0.6662, 0.0563], ["Ga", 0.8331, 0.9999, 0.0568], ["Ga", 0.6666, 0.1661, 0.0568], ["Ga", 0.8334, 0.4994, 0.0569], ["Ga", 0.9993, 0.8324, 0.0561], ["Ga", 0.9995, 0.3332, 0.0563], ["N", 0.0, 0.5, 0.0706], ["N", 0.1667, 0.8333, 0.0706], ["N", 0.0, 0.0, 0.0706], ["N", 0.1667, 0.3333, 0.0706], ["N", 0.3333, 0.6667, 0.0706], ["N", 0.3333, 0.1667, 0.0706], ["N", 0.5, 0.5, 0.0706], ["N", 0.6667, 0.8333, 0.0706], ["N", 0.5, 0.0, 0.0706], ["N", 0.6667, 0.3333, 0.0706], ["N", 0.8333, 0.6667, 0.0706], ["N", 0.8333, 0.1667, 0.0706], ["Ga", 0.0, 0.5, 0.1133], ["Ga", 0.1667, 0.8333, 0.1133], ["Ga", 0.0, 0.0, 0.1133], ["Ga", 0.1667, 0.3333, 0.1133], ["Ga", 0.3333, 0.6667, 0.1133], ["Ga", 0.3333, 0.1667, 0.1133], ["Ga", 0.5, 0.5, 0.1133], ["Ga", 0.6667, 0.8333, 0.1133], ["Ga", 0.5, 0.0, 0.1133], ["Ga", 0.6667, 0.3333, 0.1133], ["Ga", 0.8333, 0.6667, 0.1133], ["Ga", 0.8333, 0.1667, 0.1133], ["N", 0.1667, 0.6667, 0.1272], ["N", 0.3333, 1.0, 0.1272], ["N", 0.1667, 0.1667, 0.1272], ["N", 0.3333, 0.5, 0.1272], ["N", 0.5, 0.8333, 0.1272], ["N", 0.5, 0.3333, 0.1272], ["N", 0.6667, 0.6667, 0.1272], ["N", 0.8333, 1.0, 0.1272], ["N", 0.6667, 0.1667, 0.1272], ["N", 0.8333, 0.5, 0.1272], ["N", 0.0, 0.8333, 0.1272], ["N", 1.0, 0.3333, 0.1272], ["Ga", 0.1667, 0.6667, 0.1699], ["Ga", 0.3333, 1.0, 0.1699], ["Ga", 0.1667, 0.1667, 0.1699], ["Ga", 0.3333, 0.5, 0.1699], ["Ga", 0.5, 0.8333, 0.1699], ["Ga", 0.5, 0.3333, 0.1699], ["Ga", 0.6667, 0.6667, 0.1699], ["Ga", 0.8333, 1.0, 0.1699], ["Ga", 0.6667, 0.1667, 0.1699], ["Ga", 0.8333, 0.5, 0.1699], ["Ga", 0.0, 0.8333, 0.1699], ["Ga", 1.0, 0.3333, 0.1699], ["N", 0.0, 0.5, 0.1839], ["N", 0.1667, 0.8333, 0.1839], ["N", 0.0, 0.0, 0.1839], ["N", 0.1667, 0.3333, 0.1839], ["N", 0.3333, 0.6667, 0.1839], ["N", 0.3333, 0.1667, 0.1839], ["N", 0.5, 0.5, 0.1839], ["N", 0.6667, 0.8333, 0.1839], ["N", 0.5, 0.0, 0.1839], ["N", 0.6667, 0.3333, 0.1839], ["N", 0.8333, 0.6667, 0.1839], ["N", 0.8333, 0.1667, 0.1839], ["Ga", 0.0, 0.5, 0.2265], ["Ga", 0.1667, 0.8333, 0.2265], ["Ga", 0.0, 0.0, 0.2265], ["Ga", 0.1667, 0.3333, 0.2265], ["Ga", 0.3333, 0.6667, 0.2265], ["Ga", 0.3333, 0.1667, 0.2265], ["Ga", 0.5, 0.5, 0.2265], ["Ga", 0.6667, 0.8333, 0.2265], ["Ga", 0.5, 0.0, 0.2265], ["Ga", 0.6667, 0.3333, 0.2265], ["Ga", 0.8333, 0.6667, 0.2265], ["Ga", 0.8333, 0.1667, 0.2265], ["N", 0.1667, 0.6667, 0.2405], ["N", 0.3333, 1.0, 0.2405], ["N", 0.1667, 0.1667, 0.2405], ["N", 0.3333, 0.5, 0.2405], ["N", 0.5, 0.8333, 0.2405], ["N", 0.5, 0.3333, 0.2405], ["N", 0.6667, 0.6667, 0.2405], ["N", 0.8333, 1.0, 0.2405], ["N", 0.6667, 0.1667, 0.2405], ["N", 0.8333, 0.5, 0.2405], ["N", 0.0, 0.8333, 0.2405], ["N", 1.0, 0.3333, 0.2405], ["H", 0.3333, 1.0, 0.2627], ["H", 0.1667, 0.1667, 0.2627], ["H", 0.3333, 0.5, 0.2627], ["H", 0.5, 0.8333, 0.2627], ["H", 0.6667, 0.6667, 0.2627], ["H", 0.6667, 0.1667, 0.2627], ["H", 0.8333, 0.5, 0.2627], ["H", 0.0, 0.8333, 0.2627], ["H", 1.0, 0.3333, 0.2627], ["O", 0.8563, 0.693, 0.6525], ["Ti", 0.8128, 0.4624, 0.8015], ["O", 0.8353, 0.3305, 0.9191], ["O", 0.6824, 0.0063, 0.9131], ["O", 0.7728, 0.2873, 0.8116], ["O", 0.4949, 0.841, 0.8639], ["O", 0.6201, 0.3398, 0.7085], ["O", 0.2495, 0.0353, 0.7549], ["O", 0.6749, 0.8444, 0.7518], ["O", 0.3962, 0.6334, 0.744], ["O", 0.6459, 0.5884, 0.7002], ["O", 0.9249, 0.6447, 0.9181], ["O", 0.2467, 0.3157, 0.7513], ["Ti", 0.0294, 0.407, 0.9344], ["O", 0.9858, 0.0008, 0.757], ["Ti", 0.3131, 0.7016, 0.8813], ["O", 0.3775, 0.7055, 0.8112], ["O", 0.9944, 0.1729, 0.7148], ["Ti", 0.0203, 0.6724, 0.6797], ["O", 0.5555, 0.0246, 0.6527], ["O", 0.1328, 0.864, 0.9076], ["Ti", 0.1163, 0.7126, 0.9295], ["O", 0.3253, 0.5545, 0.8668], ["O", 0.5042, 0.9947, 0.96], ["Ti", 0.1303, 0.138, 0.7373], ["Ti", 0.5171, 0.843, 0.7389], ["Ti", 0.6769, 0.9911, 0.6719], ["O", 0.8121, 0.859, 0.9093], ["O", 0.5585, 0.5401, 0.6489], ["O", 0.2875, 0.3485, 0.9118], ["O", 0.0133, 0.4242, 0.7284], ["Ti", 0.9489, 0.8148, 0.8956], ["Ti", 0.2927, 0.0198, 0.7946], ["O", 0.9474, 0.8625, 0.8186], ["Ti", 0.205, 0.5943, 0.7327], ["O", 0.1137, 0.8487, 0.7024], ["O", 0.3151, 0.8091, 0.7355], ["Ti", 0.6415, 0.1136, 0.7881], ["O", 0.1959, 0.7081, 0.856], ["Ti", 0.7366, 0.5234, 0.7341], ["O", 0.5023, 0.7228, 0.9109], ["Ti", 0.8328, 0.8554, 0.7404], ["O", 0.951, 0.1211, 0.821], ["Ti", 0.1578, 0.1833, 0.8958], ["O", 0.2121, 0.84, 0.8064], ["O", 0.1466, 0.3474, 0.6518], ["Zn", 0.0586, 0.7583, 0.8386], ["Ti", 0.765, 0.4801, 0.9361], ["O", 0.1201, 0.3613, 0.9597], ["Ti", 0.3862, 0.4593, 0.7316], ["O", 0.1853, 0.838, 0.9602], ["Ti", 0.6412, 0.8524, 0.8903], ["O", 0.9953, 0.1572, 0.9142], ["O", 0.4839, 0.1191, 0.7975], ["Ti", 0.5468, 0.4224, 0.6787], ["O", 0.985, 0.5849, 0.8138], ["O", 0.0311, 0.0175, 0.6515], ["O", 0.6974, 0.8034, 0.8547], ["O", 0.6816, 0.3078, 0.9612], ["Ti", 0.3368, 0.0134, 0.9281], ["O", 0.6137, 0.3093, 0.654], ["O", 0.8425, 0.1283, 0.652], ["O", 0.5688, 0.8731, 0.7012], ["Ti", 0.7344, 0.729, 0.6726], ["Ti", 0.4171, 0.3228, 0.9321], ["O", 0.2128, 0.1002, 0.8137], ["Ti", 0.8564, 0.0148, 0.9372], ["O", 0.8894, 0.7085, 0.8632], ["O", 0.357, 0.1523, 0.9584], ["O", 0.1561, 0.6, 0.7703], ["O", 0.0394, 0.9887, 0.8738], ["O", 0.1492, 0.8371, 0.6504], ["Ti", 0.1877, 0.6377, 0.808], ["O", 0.6373, 0.7204, 0.8049], ["O", 0.6009, 0.421, 0.9177], ["Ti", 0.1761, 0.0054, 0.669], ["O", 0.8299, 0.863, 0.6993], ["Ti", 0.7783, 0.7282, 0.83], ["O", 0.8149, 0.1427, 0.9598], ["O", 0.3918, 0.365, 0.6977], ["O", 0.7286, 0.1599, 0.6998], ["O", 0.8419, 0.1992, 0.7666], ["Zn", 0.5441, 0.5222, 0.7919], ["Ti", 0.6794, 0.1696, 0.9342], ["Zn", 0.0202, 0.1729, 0.6725], ["O", 0.3206, 0.1436, 0.6501], ["O", 0.0227, 0.5284, 0.6525], ["O", 0.6572, 0.854, 0.9607], ["O", 0.1442, 0.5653, 0.9121], ["Ti", 0.2604, 0.4201, 0.8391], ["O", 0.8805, 0.5794, 0.7042], ["Ti", 0.0516, 0.0558, 0.8344], ["O", 0.157, 0.6437, 0.6963], ["Zn", 0.949, 0.277, 0.8052], ["O", 0.8254, 0.6957, 0.751], ["O", 0.1253, 0.4422, 0.8182], ["O", 0.2518, 0.4864, 0.7052], ["Ti", 0.5536, 0.8068, 0.8262], ["O", 0.5647, 0.0142, 0.7538], ["O", 0.4105, 0.0565, 0.699], ["O", 0.3341, 0.831, 0.9158], ["Ti", 0.2737, 0.941, 0.7242], ["O", 0.6774, 0.8381, 0.6502], ["O", 0.3531, 0.6858, 0.9633], ["Ti", 0.8877, 0.2485, 0.7293], ["O", 0.7757, 0.4333, 0.7618], ["O", 0.3289, 0.6458, 0.6501], ["Ti", 0.1879, 0.5202, 0.6704], ["O", 0.9647, 0.9849, 0.9608], ["O", 0.9984, 0.5246, 0.9592], ["Ti", 0.4868, 0.8221, 0.9439], ["O", 0.4361, 0.4278, 0.9626], ["O", 0.7615, 0.588, 0.964], ["O", 0.287, 0.127, 0.9074], ["O", 0.5165, 0.1241, 0.9146], ["O", 0.5469, 0.4835, 0.7509], ["O", 0.1807, 0.0991, 0.7032], ["O", 0.3903, 0.4327, 0.8166], ["Ti", 0.5863, 0.1894, 0.6871], ["O", 0.1707, 0.2439, 0.8574], ["O", 0.6345, 0.9797, 0.8108], ["O", 0.7113, 0.5383, 0.816]]}, "definitions": "The barrier for holes is the channel's valence edge less the insulator's, and that for electrons is the insulator's conduction edge less the channel's. By our own rule, the glass's valence edge passes over one filled level for every 20 anions, which in oxides usually puts it 0.2 to 0.7 eV under the highest, and with nitrogen can put it further. Its conduction edge passes over up to as many empty levels that are spread over fewer than ten atoms.", "run_times": ["r²SCAN and HSE06 on the channel's crystal (4 atoms): 11 s on 16 vCPUs (Intel Xeon).", "melt, quench and vibrations of the glass with PET-MAD, 6 runs (107 atoms): 1,972 to 2,102 s each on 4 vCPUs (AMD EPYC).", "r²SCAN relaxation of the glass in the DFT code, 6 runs (107 atoms): 187 to 1,146 s each on 16 vCPUs (AMD EPYC, Intel Xeon).", "levels of the glass in the DFT code, once with HSE06 and twice with dielectric-dependent PBE0, 6 runs (107 atoms): 438 to 674 s each on 16 vCPUs (AMD EPYC, Intel Xeon).", "melt and quench of the insulator on the channel with PET-MAD, 10 runs (290 atoms): 665 to 1,755 s each on 16 vCPUs (AMD EPYC, Intel Xeon).", "r²SCAN relaxation of the stack in the DFT code, 10 runs (380 atoms): 448 to 1,219 s each on 16 vCPUs (AMD EPYC, Intel Xeon)."]}